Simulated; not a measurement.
{"formula": "SrPd(PO4)2", "space_group": "C2/c", "property": "relaxed structure and formation energy", "method": {"name": "r²SCAN", "program": "dft", "known_error": "On oxides and halides in our tests, it missed measured formation enthalpies by 0.07 eV per atom and volumes by 1% on average. Its competing phases and elements may have used any of our builds. Put on one zero, their energies agreed within 0.13 meV per atom in nine of ten, but about one magnetic run in fifty ended in another state."}, "notes": ["A learned potential took the relaxation's first steps, and DFT finished it. No distortion of lower symmetry was looked for, except any that an order of spins or orbitals brings, so the crystal may be unstable against one.", "The hull is built from a list of measured and predicted phases of these elements, in the same method. Most of those were relaxed by a learned potential and then loosely by DFT, which in a few left the potential's cell as it was.", "In our tests the cohesive energies of 22 transition metals missed by 0.4 eV per atom on average, and a compound carries its elements' errors in proportion.", "A label such as O1 counts that element's sites, in the structure's order.", "Our list of phases has no other structure of this formula, so none was compared.", "In our tests on compounds of Rh, Ir, Pd, Pt or Au with oxygen or a halogen, the gap in r²SCAN was typically 30 to 50% narrower than HSE06's, which may itself be too wide."], "values": {"formation_energy_eV_per_atom": -2.165, "energy_above_hull_meV_per_atom": 4, "cohesive_energy_eV_per_atom": 5.11, "band_gap_eV": 1.3, "gap_is_direct": false, "least_direct_gap_eV": 1.57, "density_g_per_cm3": 4.18, "volume_Å3_per_atom": 12.7, "magnetic_order": "none", "dimensions_of_bonding": 3, "is_polar": false, "nearest_neighbours_Å": {"P–O": 1.51, "Pd–O": 1.96, "Sr–O": 2.59}, "neighbours": {"Sr": "8 O at 2.59 to 2.73 Å", "Pd": "6 O (2 at 1.96, 2 at 2.00 and 2 at 2.01 Å) [PdO₆ octahedron, angles 85 to 95°]", "P": "4 O (1 at 1.51, 1 at 1.52 and 2 at 1.57 Å)", "O1": "1 P at 1.51 Å and 2 Sr at 2.59 and 2.73 Å", "O2 and O3": "1 P at 1.57 Å, 1 Pd at 2.00 to 2.01 Å (P–O–Pd 124 to 131°) and 1 Sr at 2.60 to 2.64 Å", "O4": "1 P at 1.52 Å and 1 Pd at 1.96 Å (P–O–Pd 135°)"}, "shortest_distances_of_other_pairs_Å": {"Sr–Pd": 3.71}, "lowest_mixture_of_other_formulas": [{"formula": "SrPdP2O7", "space_group": "Pnma", "share_of_atoms": 0.917, "formation_energy_eV_per_atom": -2.363, "structure_is_from": "the Materials Project"}, {"formula": "O2", "space_group": "C2/m", "share_of_atoms": 0.083, "formation_energy_eV_per_atom": -0.028, "structure_is_from": "the Materials Project"}], "energy_above_that_mixture_meV_per_atom": 4}, "structure": {"cell": {"a": 16.363, "b": 5.175, "c": 7.976, "beta": 115.53}, "sites": [["Sr", "4e", 0, 0.685, 0.25], ["Pd", "4c", 0.25, 0.25, 0], ["P", "8f", 0.1473, 0.2401, 0.2645], ["O", "8f", 0.0548, 0.2784, 0.1062], ["O", "8f", 0.1429, 0.022, 0.8601], ["O", "8f", 0.1603, 0.4607, 0.4089], ["O", "8f", 0.2305, 0.2344, 0.2252]], "relaxed_in": "r²SCAN", "before_relaxation": {"source": "a guess, made by putting other elements into another crystal's structure, and relaxing or resizing it with learned potentials", "space_group": "C2/c", "cell": {"a": 16.459, "b": 5.174, "c": 8.016, "beta": 116.05}, "sites": [["Sr", "4e", 0, 0.6888, 0.25], ["Pd", "4c", 0.25, 0.25, 0], ["P", "8f", 0.1468, 0.2409, 0.2619], ["O", "8f", 0.0541, 0.2757, 0.1027], ["O", "8f", 0.1431, 0.0196, 0.8591], ["O", "8f", 0.1588, 0.4641, 0.403], ["O", "8f", 0.2297, 0.2351, 0.2239]]}}, "notes_on_the_results": {"notes": ["Through its 8 O, Sr shares edges with 2 Sr, 2 Pd and 2 P, and corners with 4 P. Through its 6 O, Pd shares edges with 2 Sr, and corners with 6 P. Through its 4 O, P shares an edge with 1 Sr, and corners with 2 Sr and 3 Pd.", "The formation energy is relative to fcc Sr (ferromagnetic in r²SCAN, unlike the real metal; the moments lower that metal by about 8 meV per Sr atom), fcc Pd (ferromagnetic in r²SCAN, unlike the real metal; the moments lower that metal by about 10 meV per Pd atom), black P (measured enthalpies usually start from red P or else from white P, which lies higher) and O₂ molecules.", "The relaxed crystal is itself among the listed phases, one built by analogy with a form of SrSnP₂O₈.", "No moments survive from a start with parallel spins.", "The band gap is indirect, from Γ to the zone-boundary point k = (0.5, 0.5, −0.5). The least direct gap lies at Γ. Here k is in the reciprocal axes of the conventional cell."]}, "run_times": {"relaxation_and_ground_state": ["The learned potential PET-MAD, first guess at the structure, which DFT may not use (24 atoms): 12 s on 4 vCPUs (AMD EPYC).", "r²SCAN single point, 2 runs (24 atoms): 9 s (36 k-points, spin-polarised) and 11 s (135 k-points) on 16 vCPUs (AMD EPYC).", "r²SCAN relaxation (24 atoms, 36 k-points, 6 steps): 8 s on 16 vCPUs (AMD EPYC).", "r²SCAN single point with band energies, 2 runs (24 atoms, 36 k-points): 5 s (bands at 19 k-points) and 15 s (bands at 80 k-points) on 16 vCPUs (AMD EPYC).", "Together these used 14 vCPU-minutes."]}}